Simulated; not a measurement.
{"step": "SiH4* + I* → SiH3* + HI*", "face": "Mo(110)", "about": "Part of a network of reactions for the thermal atomic layer deposition of Mo on itself. The slab was cut from the crystal at rev-vdW-DF2's lattice (a = 3.149 Å), and is 6.7 Å thick, with its lowest 50% of atoms held. In rev-vdW-DF2's tests of this slab with Cl, CO and an adatom, a finer k-mesh than the energies' moved an energy of adsorption by up to 0.03 eV (1.5%), a wider cell (where the site was the same) by 0.02 eV (0.8%), and more held layers by 0.02 eV (0.9%), where the percentages are of those energies' mean size. ", "method": "Plane-wave PAW DFT in our DFT code. rev-vdW-DF2 made the structures and vibrations, from starts that learned potentials proposed, and r²SCAN+rVV10, optB88-vdW and RPBE are single points on those structures. optB88-vdW is close kin to rev-vdW-DF2, so their agreement shows little, and RPBE has no dispersion, so it binds large fragments too weakly. A star marks what is adsorbed. Each fragment is alone in its cell on a clean face, where a film that grows is crowded and rough. Energies are electronic, with no zero-point energy unless they say so. The slab is Mo64, with its lowest 32 atoms held, in a cell of 1.12 nm² by 22.5 Å, with a dipole correction. Its k-mesh is 2×2 shifted for structures and 3×3 for energies, which are extrapolated from a Gaussian smearing of 0.2 eV. Each energy had a search for lower electronic states. rev-vdW-DF2's also tested for a magnet, and the other methods have spin only where it found one. Reactants and products are each at their lowest found, and apart, from runs that aren't among those timed here. For a metal complex that any cycle doses, a whole silane, H2, O2, O3 and N2O, that is only among the forms in which it lands from the gas.", "search": "The learned potential PET-MAD began 36 scans and 80 guesses with the bonds half made, and refined the lowest.", "known_errors": ["Against 9 binding energies of H, O and small molecules on Ru, Rh and Ir, derived from measurements, the mean absolute error was 0.33 eV (29% of the mean size) in rev-vdW-DF2, 0.49 (43%) in r²SCAN+rVV10, 0.33 (29%) in optB88-vdW and 0.29 (25%) in RPBE. In rev-vdW-DF2, all of them were too strong. RPBE's error is mostly that of NH₃ and two alkanes, which it binds too weakly or not at all. In rev-vdW-DF2, 7 differences between them of over 0.2 eV (0.61 on average) were 25% off, and 100% had the right sign. So rev-vdW-DF2 missed our pass mark (0.2 eV and 25%, with differences under 50% off and 85% right in sign). Trends between faces are barely tested. No measured case had a halogen, a precursor or a large ligand, or was on Mo or a compound.", "A random 162 steps were searched again on PET-MAD alone, about three times as hard and from another seed. In rev-vdW-DF2 its top was over 0.1 eV lower (about 14% of a typical barrier) in 24, and that much higher in 11. Only 10 of the lower ones were converged saddles that lead to the products, and those were at most 0.5 eV lower.", "As a test of the program alone, VASP made r²SCAN+rVV10 single points on the same structures for 1099 steps of smaller fragments without spin. Its barriers differed from our DFT code's by a mean 0.004 eV (0.6% of their mean size), and by at most 0.03."], "outcome": "Its barrier is unknown, which doesn't show that the step is slow. The search with the potential found no path from these reactants to these products.", "reaction_energy_eV": {"rev-vdW-DF2": 2.08, "r²SCAN+rVV10": 2.27, "optB88-vdW": 2.07, "RPBE": 2.01, "range": "0.26 eV, 12% of their mean size (0.20 eV without RPBE)", "signs": "agree"}, "run_times": ["a search for a fragment's poses with the learned potential PET-MAD (69 atoms): 153 s on 16 vCPUs (AMD EPYC).", "a search for a step's saddles with the learned potential PET-MAD (70 atoms): 522 s on 16 vCPUs (AMD EPYC)."]}